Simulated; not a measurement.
{"formula": "ZrSe2", "space_group": "P-3m1", "property": "self-trapping of a carrier as a small polaron", "of": {"carrier": "hole"}, "method": {"name": "r²SCAN+rVV10 supercell at one k-point, searched from several distortions in PBEsol, with the carrier's self-interaction avoided by taking its energy from an orbital of the distorted, neutral cell and its forces from a run with a twentieth of it", "program": "VASP 6.6.1, with our DFT code for the permittivities", "known_error": "In 34 cases in oxides and halides, of which only three were free holes, it agreed with measurement on whether a carrier traps itself."}, "notes": ["A starting distortion around a single atom was calculated for Se, and for no other element."], "caution": "The crystal's structure or ground state is in some doubt; see the notes after the results.", "values": {"trapping_energy_eV": 0.0}, "structure": {"cell": {"a": 3.788, "c": 6.183}, "sites": [["Zr", "1a", 0, 0, 0], ["Se", "2d", "1/3", "2/3", 0.2537]], "relaxed_in": "r²SCAN+rVV10", "starting_structure": "a calculated one from the Materials Project"}, "ground_state": {"method": "r²SCAN+rVV10", "program": "our DFT code", "energy_above_hull_meV_per_atom": 0, "magnetic_order": "none"}, "notes_on_the_results": {"notes": ["The supercell has 54 atoms, and its images lie 11.4 Å apart. In that cell, at one mean-value k-point, away from Γ, VASP relaxed three starting distortions with PBEsol, in which none bound the hole, and then the likeliest of them with r²SCAN+rVV10. In r²SCAN+rVV10, at that k-point, the undistorted cell's highest filled orbital is 95% on Se and 5% on Zr, counting only what lies within spheres about the atoms.", "No self-trapped hole was found. From the likeliest starting structure it spread too far to count as localised in both functionals, even when the forces that it exerts on the atoms were artificially increased. So the trapping energy is given as 0. A large polaron, wider than the cell, isn't ruled out.", "The remaining notes are on the crystal's structure and ground state.", "At its size, the gap in r²SCAN+rVV10 is typically 20 to 40% too narrow, by our tests, and can be under half the real one."]}, "run_times": {"this_property": ["Our DFT code, r²SCAN single point, 2 runs (3 atoms): 5 s (144 k-points) and 7 s (576 k-points) on 4 vCPUs (Intel Xeon).", "Our DFT code, r²SCAN single point with band energies, 3 runs (3 atoms, 320 k-points): from 4 s (bands at 12 k-points) to 9 s (bands at 33 k-points) on 4 vCPUs (Intel Xeon), summing to 21 s.", "Our DFT code, r²SCAN DFPT Γ-point phonons, permittivity and Born charges with their ground state (3 atoms, 320 k-points, 1,352-point k-mesh for the density and further k-points of its own for the field's response): 45 s on 4 vCPUs (AMD EPYC)."]}}